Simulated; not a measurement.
{"formula": "Ce6RuBr10", "space_group": "P-1", "property": "magnetic ground state among collinear orders", "method": {"name": "r²SCAN+U (U = 1 eV on Ce)", "program": "dft", "known_error": "On oxides and halides of Ce and uranium we have tested it on only two measured magnets, which are too few to give its error."}, "notes": ["The moments are spins alone, and a site's is that within a sphere whose radius is about 0.4 of its atom's shortest bond. That holds only a third to three quarters of a 4d or 5d ion's spin.", "A label such as Ce1 counts that element's sites, in the structure's order.", "The electrons with a U may settle in several states, and this is the lowest that a search found in this cell. The moment on Ce is the spin alone, without the orbital moment, which opposes the spin and is usually larger."], "caution": "Some of these results are doubtful; see the notes after them.", "structure": {"cell": {"a": 7.762, "b": 9.489, "c": 9.501, "alpha": 109.51, "beta": 106.89, "gamma": 97.38}, "sites": [["Ce", "2i", 0.0257, 0.903, 0.7016], ["Ce", "2i", 0.1264, 0.759, 0.0481], ["Ce", "2i", 0.3827, 0.2011, 0.1534], ["Ru", "1a", 0, 0, 0], ["Br", "2i", 0.0904, 0.8293, 0.3715], ["Br", "2i", 0.1919, 0.6388, 0.7341], ["Br", "2i", 0.2555, 0.4618, 0.0832], ["Br", "2i", 0.3649, 0.283, 0.4713], ["Br", "2i", 0.4501, 0.0782, 0.8254]], "relaxed_in": "r²SCAN+U (U = 1 eV on Ce)", "starting_structure": "a guess, made by putting other elements into another crystal's structure, and relaxing or resizing it with learned potentials"}, "values": {"magnetic_order": "antiferromagnetic", "kind_of_order_is_decided_in_this_method": false, "net_moment_μB_per_formula_unit": 0.0, "site_moments_μB": {"Ce1": [1.1, -1.1], "Ce2": [1.1, -1.1], "Ce3": [1.12, -1.12], "Ru": [0.3, -0.3]}, "list_of_orders": [{"order": "the ground state's order (spins opposed in none of the Ce1–Ce2 pairs at 3.85 Å, all of the Ce1–Ce1 pairs at 4.72 Å, none of the Ce2–Ce2 pairs at 4.73 Å, all of the Ce1–Ce3 pairs at 4.73 Å and all of the Ce2–Ru pairs at 2.72 Å)", "energy_meV_per_magnetic_atom": -1.0}, {"order": "spins opposed in none of the Ce1–Ce2 pairs at 3.85 Å, none of the Ce1–Ce1 pairs at 4.72 Å, none of the Ce2–Ce2 pairs at 4.73 Å, all of the Ce1–Ce3 pairs at 4.73 Å and all of the Ce2–Ru pairs at 2.72 Å", "energy_meV_per_magnetic_atom": -0.7}, {"order": "spins opposed in none of the Ce1–Ce2 pairs at 3.85 Å, all of the Ce1–Ce1 pairs at 4.72 Å, all of the Ce2–Ce2 pairs at 4.73 Å, all of the Ce1–Ce3 pairs at 4.73 Å and all of the Ce2–Ru pairs at 2.72 Å", "energy_meV_per_magnetic_atom": -0.5}, {"order": "Ce opposed to Ru (spins opposed in none of the Ce1–Ce2 pairs at 3.85 Å, none of the Ce1–Ce1 pairs at 4.72 Å, none of the Ce2–Ce2 pairs at 4.73 Å, none of the Ce1–Ce3 pairs at 4.73 Å and all of the Ce2–Ru pairs at 2.72 Å)", "energy_meV_per_magnetic_atom": 0}, {"order": "spins opposed in all of the Ce1–Ce2 pairs at 3.85 Å, all of the Ce1–Ce1 pairs at 4.72 Å, none of the Ce2–Ce2 pairs at 4.73 Å, none of the Ce1–Ce3 pairs at 4.73 Å and all of the Ce2–Ru pairs at 2.72 Å", "energy_meV_per_magnetic_atom": 13.5}]}, "ground_state": {"method": "r²SCAN+U", "program": "dft", "energy_above_hull_meV_per_atom": 0}, "notes_on_the_results": {"notes": ["By their coarse meshes of k-points, the list's energies can be several meV off.", "One compound that might be among its lowest competing phases, Ce₃RuBr₃ (structure by analogy, space group P2_1/m, with 14 atoms in its primitive cell), went uncalculated, so the energy above the hull may be too low.", "The magnetic order is undecided, since the lowest states are too close to rank with confidence. One of them has a net moment of 8.0 μB per formula unit, and the values are for another. Spins are parallel out to 4.13 Å, and opposed in all of the Ce1–Ce1 pairs at 4.72 Å and in none of the Ce2–Ce2 pairs at 4.73 Å.", "This is the lowest state found from 43 collinear starts. The list's distances and energies, per Ce, are from rougher runs with fewer k-points, on the structure relaxed from parallel spins. With the two compared states relaxed and with the full k-points, this state lies 1.0 meV per Ce below the state that parallel spins led to. Some spins of a parallel start turned over by themselves, so there is no relaxed parallel state to compare with. The gap depends on the order: in r²SCAN+U and on the same k-points, another state, with a net moment of 8.0 μB per formula unit, has a gap that is 0.08 eV narrower. The list leaves out further states, from −0.3 up.", "The crystal has moments on Ru, which has no U, and in our tests on such compounds the gap in r²SCAN+U was typically a third of HSE06's.", "The ground state leaves out spin–orbit coupling, which is strong on Ru, and can change or remove the moments, and with them the order and any gap."]}}